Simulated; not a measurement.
{"material": "amorphous SiO₂/largely crystalline HfO₂ with an oxide layer of 50% Ra and 50% Zr", "family": "dipole layers between amorphous silica and largely crystalline hafnia", "design": {"dopant": "Zr", "codopant": "Ra", "share": 50}, "added_cations_1e14_per_cm2": {"Ra": 3.63, "Zr": 3.63}, "method": "Learned potentials made this structure. NEP89 quenched the two films, and PET-MAD relaxed them, and then, with every mass set to 25 u, melted the middle of the stack at 5000 K, held it at 3200 K for 4.5 ps, cooled it to 1400 K in 9 ps and then to 100 K, and relaxed it. r²SCAN at 500 eV (PAW, Γ point, dipole correction) then relaxed it for up to 12 steps, towards 0.12 eV/Å. Atoms tagged 0 stayed where the potentials put them, and those tagged 2 moved as one body. The undoped stacks' and crystalline oxides' values were calculated beforehand in the DFT code, with the same PAW files. A threshold shift is the vacuum step of a blank, which is the same stack with a layer of HfO₂, less this stack's.", "check_against_measurements": "This method missed its check: for six elements, differences between mean shifts were 0.32 V off, where 0.25 was allowed and predicting no change gives 0.44. That supports a large change's direction, and not its size. The other quantities are unchecked. No measured shift was compared for Ra. No measured shift was compared for Zr.", "limits": "There is no silicon channel, gate metal or fixed charge, and the layer was put at the interface by hand. The potentials have no explicit long-range electrostatics. PET-MAD's energies favour large dipoles more than r²SCAN's do, so it probably exaggerates differences between layers. The slab's free faces can set its gap. The melt's height is fixed by an assumed volume for each oxide, which the added thickness mostly repeats.", "note": "This is one small glass. Its step scatters from glass to glass by 0.6 to 1.2 V, depending on the layer, so only the mean of many is a prediction. A state's shares are as the DFT code divides it among the atoms, and another division would give other shares.", "zero_of_the_shifts": "The blank only adds HfO₂ to HfO₂, which should shift nothing, yet its vacuum step lies 0.26 ± 0.05 V from that of the stack with no layer, for an unknown cause. So the zero of these shifts is unsure by about that much, and those from the blank were mostly more negative than the measured ones.", "threshold_shift_of_all_cells_V": {"mean": -0.737, "standard_error": 0.071, "cells": 128, "mean_from_the_stack_with_no_layer": -0.472}, "r2SCAN": {"vacuum_step_hafnia_less_silica_eV": -1.075, "slab_gap_eV": 3.638, "highest_filled_state_shares": {"O": 0.94, "Si": 0.0, "Hf": 0.05, "Zr": 0.0, "Ra": 0.0}, "lowest_empty_state_shares": {"O": 0.48, "Si": 0.02, "Hf": 0.05, "Zr": 0.33, "Ra": 0.12}, "threshold_shift_V": -0.016, "largest_force_left_eV_per_angstrom": 0.077, "dopants": {"Ra": {"effective_coordination_number": 5.83, "oxygen_bond_angstrom": 2.813, "share_of_its_oxygens_on_Si": 0.15, "share_of_its_oxygens_on_Hf": 0.75}, "Zr": {"effective_coordination_number": 4.9, "oxygen_bond_angstrom": 2.05, "share_of_its_oxygens_on_Si": 0.41, "share_of_its_oxygens_on_Hf": 0.53}}, "Si_O_Si_bridges": 44, "oxygens_on_one_Si": 8, "O_O_bonds": 0}, "structure_from_the_learned_potentials": {"cell_angstrom": [10.5, 10.5, 30.0], "elements": "O O O Si O O Si Si O O O O O O Si O O Si Si O O O Si O O Si Si Si Si O O O Si Si O O O O O O O O O Si O Si O O O O O O Si Si Si O Si O Si O Si O O Si O Si Si O O O O O O O Hf Hf O O O Hf O O O Hf O Hf Hf O O O O Hf O Hf O O Hf O Hf O Hf O O Hf O Hf O O O O O O Hf O O O O Hf Hf Hf O O O O O Hf O Hf O O O Hf Hf Hf O O Hf O Hf O O O O O Zr O Ra O Ra Zr O O O O O O O Zr O Ra Ra O O Zr", "tags": "01010100010011000111100111110000001010000111001100110011100000001111001121211112211112222111111121111222212212222111221122211112121121122122112111111111111111111111", "positions_angstrom": [[1.491, 1.993, 8.944], [2.179, 4.179, 10.273], [9.067, 2.102, 5.438], [5.085, 8.859, 11.742], [9.126, 8.83, 7.596], [4.956, 3.683, 13.557], [10.117, 4.784, 8.32], [3.852, 3.66, 6.607], [1.049, 8.034, 7.663], [5.128, 8.52, 10.18], [8.272, 7.332, 5.595], [5.706, 0.946, 8.165], [7.63, 2.095, 9.966], [0.215, 10.152, 9.151], [5.2, 6.271, 7.222], [8.322, 10.027, 5.4], [3.523, 3.583, 8.167], [0.744, 0.943, 9.92], [1.614, 4.789, 11.627], [1.222, 3.633, 12.684], [8.686, 0.496, 11.893], [2.605, 4.09, 5.695], [10.39, 8.672, 8.598], [1.734, 0.418, 11.106], [0.645, 6.069, 11.645], [8.739, 2.022, 11.195], [7.188, 10.484, 11.645], [9.792, 6.371, 10.733], [1.323, 4.971, 6.069], [8.034, 4.657, 5.792], [4.728, 7.453, 6.216], [4.507, 6.543, 8.669], [7.152, 0.854, 8.916], [3.943, 8.838, 6.512], [2.815, 7.53, 10.551], [4.949, 4.838, 6.517], [9.896, 4.935, 9.887], [9.481, 3.463, 7.616], [6.614, 1.457, 5.719], [8.233, 0.871, 7.697], [0.058, 4.29, 5.33], [7.069, 10.182, 10.032], [3.195, 1.781, 12.944], [3.915, 7.88, 9.338], [1.112, 4.947, 7.697], [1.286, 8.006, 6.05], [10.193, 1.977, 10.538], [3.685, 1.974, 10.359], [4.82, 10.1, 6.085], [6.773, 6.34, 7.483], [8.717, 3.118, 12.376], [10.13, 7.683, 9.839], [9.26, 3.594, 5.999], [5.319, 1.043, 6.575], [2.744, 2.925, 9.395], [4.509, 7.573, 12.56], [3.183, 0.961, 11.548], [9.29, 6.03, 7.68], [9.034, 8.709, 5.971], [0.013, 8.662, 5.322], [8.076, 6.075, 6.599], [2.578, 8.879, 5.661], [1.52, 6.485, 5.572], [8.101, 0.973, 6.074], [6.575, 9.128, 12.332], [2.96, 7.161, 12.164], [1.939, 8.194, 14.85], [2.915, 5.514, 12.432], [3.565, 8.89, 8.091], [4.25, 2.17, 6.179], [4.118, 10.161, 11.924], [6.298, 1.168, 12.327], [6.903, 5.426, 23.972], [4.697, 4.632, 18.436], [4.191, 5.663, 24.072], [3.9, 5.444, 20.211], [2.822, 1.543, 20.311], [2.226, 3.353, 17.815], [5.263, 6.983, 19.814], [4.308, 1.76, 24.111], [8.215, 0.311, 24.114], [1.203, 3.933, 15.232], [7.68, 4.105, 20.893], [9.46, 9.136, 20.298], [3.382, 9.611, 21.977], [6.972, 7.353, 23.285], [1.409, 3.619, 22.502], [5.269, 7.376, 24.505], [10.489, 3.543, 24.091], [5.648, 0.011, 20.595], [4.511, 1.734, 17.988], [8.504, 4.84, 16.844], [5.139, 3.641, 20.635], [1.735, 8.07, 19.552], [8.287, 1.404, 21.742], [3.232, 8.862, 15.509], [9.565, 9.133, 23.907], [10.188, 3.824, 19.975], [1.416, 2.78, 19.511], [8.506, 7.588, 19.745], [8.892, 2.108, 19.808], [8.031, 8.111, 24.678], [8.318, 6.236, 22.14], [9.181, 5.162, 23.665], [5.698, 2.009, 22.678], [4.792, 1.683, 19.942], [2.722, 2.169, 23.029], [4.901, 5.45, 22.257], [8.594, 0.096, 19.359], [2.337, 5.075, 23.509], [2.986, 0.052, 24.271], [8.49, 9.066, 22.196], [6.393, 3.931, 22.523], [0.968, 9.724, 20.517], [3.453, 9.056, 18.947], [2.952, 7.182, 21.066], [10.264, 6.822, 24.151], [4.18, 8.989, 23.741], [4.762, 3.232, 16.7], [4.59, 8.735, 20.545], [4.638, 3.71, 24.586], [5.499, 0.07, 24.231], [8.026, 3.35, 23.57], [8.384, 6.95, 16.194], [0.332, 7.127, 20.724], [9.206, 5.783, 20.384], [2.316, 4.269, 20.79], [9.392, 1.854, 23.448], [7.955, 5.502, 18.72], [0.213, 0.405, 24.058], [3.523, 2.246, 15.332], [6.615, 4.078, 19.08], [6.835, 0.17, 22.605], [1.882, 5.09, 16.914], [8.797, 4.317, 14.913], [2.884, 7.403, 23.967], [1.694, 0.273, 22.538], [2.55, 6.295, 18.493], [1.301, 6.88, 22.76], [5.806, 8.824, 22.338], [0.393, 1.879, 21.88], [0.035, 5.164, 22.163], [0.843, 8.849, 22.874], [6.807, 2.106, 19.304], [10.22, 7.512, 16.553], [10.431, 5.571, 17.295], [8.14, 0.757, 16.718], [10.064, 1.522, 15.043], [7.053, 5.363, 13.143], [2.886, 3.747, 14.102], [8.485, 6.503, 11.566], [6.064, 1.906, 15.569], [1.567, 6.77, 15.634], [3.648, 4.856, 15.779], [0.526, 8.942, 15.26], [8.55, 3.106, 17.912], [6.491, 4.348, 16.774], [10.088, 3.108, 14.059], [2.034, 7.933, 13.226], [5.026, 7.236, 17.074], [1.972, 0.515, 16.814], [0.123, 1.519, 18.782], [0.218, 8.518, 18.193], [5.158, 1.779, 13.835]]}, "structure_after_r2SCAN": {"cell_angstrom": [10.5, 10.5, 30.0], "elements": "O O O Si O O Si Si O O O O O O Si O O Si Si O O O Si O O Si Si Si Si O O O Si Si O O O O O O O O O Si O Si O O O O O O Si Si Si O Si O Si O Si O O Si O Si Si O O O O O O O Hf Hf O O O Hf O O O Hf O Hf Hf O O O O Hf O Hf O O Hf O Hf O Hf O O Hf O Hf O O O O O O Hf O O O O Hf Hf Hf O O O O O Hf O Hf O O O Hf Hf Hf O O Hf O Hf O O O O O Zr O Ra O Ra Zr O O O O O O O Zr O Ra Ra O O Zr", "tags": "01010100010011000111100111110000001010000111001100110011100000001111001121211112211112222111111121111222212212222111221122211112121121122122112111111111111111111111", "positions_angstrom": [[1.491, 1.993, 8.944], [2.179, 4.217, 10.231], [9.067, 2.102, 5.438], [5.05, 8.882, 11.728], [9.126, 8.83, 7.596], [4.954, 3.869, 13.531], [10.117, 4.784, 8.32], [3.852, 3.66, 6.607], [1.049, 8.034, 7.663], [5.152, 8.489, 10.176], [8.272, 7.332, 5.595], [5.706, 0.946, 8.165], [7.589, 2.104, 9.942], [0.236, 10.149, 9.145], [5.2, 6.271, 7.222], [8.322, 10.027, 5.4], [3.523, 3.583, 8.167], [0.722, 0.958, 9.92], [1.588, 4.822, 11.579], [1.213, 3.646, 12.606], [8.616, 0.551, 11.92], [2.605, 4.09, 5.695], [10.39, 8.672, 8.598], [1.699, 0.492, 11.132], [0.606, 6.09, 11.622], [8.693, 2.058, 11.183], [7.131, 10.523, 11.637], [9.755, 6.38, 10.715], [1.323, 4.971, 6.069], [8.034, 4.657, 5.792], [4.728, 7.453, 6.216], [4.507, 6.543, 8.669], [7.152, 0.854, 8.916], [3.943, 8.838, 6.512], [2.796, 7.56, 10.515], [4.949, 4.838, 6.517], [9.89, 4.935, 9.879], [9.481, 3.463, 7.616], [6.614, 1.457, 5.719], [8.233, 0.871, 7.697], [0.058, 4.29, 5.33], [7.082, 10.177, 10.022], [3.249, 1.845, 12.901], [3.921, 7.884, 9.336], [1.112, 4.947, 7.697], [1.286, 8.006, 6.05], [10.124, 1.965, 10.48], [3.688, 1.984, 10.326], [4.82, 10.1, 6.085], [6.773, 6.34, 7.483], [8.682, 3.186, 12.318], [10.124, 7.684, 9.825], [9.26, 3.594, 5.999], [5.319, 1.043, 6.575], [2.736, 2.935, 9.394], [4.463, 7.603, 12.55], [3.18, 0.996, 11.536], [9.29, 6.03, 7.68], [9.034, 8.709, 5.971], [0.013, 8.662, 5.322], [8.076, 6.075, 6.599], [2.578, 8.879, 5.661], [1.52, 6.485, 5.572], [8.101, 0.973, 6.074], [6.531, 9.164, 12.335], [2.911, 7.215, 12.132], [1.859, 8.31, 14.774], [2.872, 5.571, 12.382], [3.565, 8.89, 8.091], [4.25, 2.17, 6.179], [4.044, 10.142, 11.825], [6.2, 1.192, 12.268], [6.833, 5.576, 23.882], [4.575, 4.734, 18.37], [4.121, 5.813, 23.981], [3.809, 5.583, 20.134], [2.723, 1.678, 20.248], [2.09, 3.477, 17.73], [5.19, 7.094, 19.741], [4.238, 1.91, 24.021], [8.145, 0.461, 24.023], [1.156, 4.118, 15.121], [7.591, 4.273, 20.809], [9.4, 9.299, 20.207], [3.313, 9.754, 21.893], [6.903, 7.503, 23.195], [1.339, 3.769, 22.412], [5.2, 7.526, 24.414], [10.419, 3.693, 24.001], [5.554, 0.155, 20.498], [4.367, 1.868, 17.927], [8.415, 4.976, 16.765], [5.043, 3.793, 20.569], [1.665, 8.214, 19.454], [8.213, 1.55, 21.649], [3.162, 8.97, 15.401], [9.496, 9.284, 23.816], [10.085, 3.94, 19.886], [1.302, 2.885, 19.428], [8.483, 7.74, 19.645], [8.774, 2.236, 19.685], [7.962, 8.261, 24.588], [8.248, 6.386, 22.05], [9.111, 5.313, 23.575], [5.628, 2.16, 22.588], [4.694, 1.834, 19.864], [2.652, 2.32, 22.939], [4.831, 5.6, 22.166], [8.483, 0.217, 19.252], [2.267, 5.226, 23.418], [2.916, 0.202, 24.18], [8.42, 9.217, 22.106], [6.323, 4.082, 22.433], [0.904, 9.873, 20.438], [3.384, 9.19, 18.871], [2.883, 7.337, 20.994], [10.194, 6.973, 24.061], [4.111, 9.14, 23.651], [4.694, 3.365, 16.66], [4.514, 8.86, 20.458], [4.568, 3.86, 24.496], [5.429, 0.221, 24.141], [7.956, 3.5, 23.48], [8.292, 7.054, 16.056], [0.276, 7.27, 20.649], [9.141, 5.919, 20.3], [2.206, 4.408, 20.681], [9.322, 2.005, 23.358], [7.899, 5.65, 18.648], [0.143, 0.555, 23.968], [3.515, 2.381, 15.257], [6.533, 4.255, 19.001], [6.765, 0.32, 22.515], [1.794, 5.222, 16.846], [8.728, 4.42, 14.861], [2.814, 7.553, 23.877], [1.625, 0.424, 22.448], [2.468, 6.431, 18.42], [1.231, 7.031, 22.669], [5.736, 8.974, 22.248], [0.321, 2.032, 21.798], [-0.048, 5.3, 22.067], [0.773, 9.0, 22.784], [6.688, 2.279, 19.223], [10.127, 7.654, 16.455], [10.342, 5.723, 17.213], [8.205, 0.863, 16.579], [10.08, 1.675, 14.968], [6.958, 5.71, 13.29], [2.859, 3.857, 14.056], [8.437, 6.519, 11.518], [6.05, 2.069, 15.567], [1.479, 6.903, 15.572], [3.573, 4.983, 15.732], [0.446, 9.068, 15.162], [8.433, 3.25, 17.832], [6.385, 4.576, 16.722], [10.044, 3.257, 13.987], [1.959, 8.0, 13.154], [4.888, 7.272, 17.022], [1.921, 0.62, 16.741], [0.012, 1.639, 18.668], [0.177, 8.656, 18.095], [5.185, 1.98, 13.812]]}, "run_times": ["melt and quench of 2 cells with the learned potential PET-MAD, 64 runs (164 atoms): 1,951 to 5,797 s each on 4 vCPUs (AMD EPYC, Intel Xeon).", "r²SCAN relaxation, 128 runs (164 atoms): 260 to 1,866 s each on 16 vCPUs (AMD EPYC, Intel Xeon).", "HSE06 single point, 4 runs (164 atoms): 632 to 1,075 s each on 16 vCPUs (AMD EPYC, Intel Xeon)."]}